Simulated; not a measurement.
{"formula": "ScRuH", "space_group": "Pmma", "property": "Bader charges", "method": {"name": "r²SCAN, with Bader's analysis of the density", "program": "our DFT code", "known_error": "In our tests on over 100 crystals, our DFT code's and VASP's mean charges of an element differed by 0.01 e in the median, and by about 0.3 e at most, in perchlorates, where our DFT code's match a calculation with all the electrons."}, "notes": ["A Bader charge is not an oxidation state: in a salt it's usually smaller, and in an alloy it also counts how the atoms share the space.", "Our own script averages the atoms' charges, and gives any maximum of the density on a bond between two like atoms of a non-metal or metalloid to those atoms.", "Electrons between the atoms, as in an electride, count as an atom's unless the density has a maximum there."], "structure": {"cell": {"a": 4.643, "b": 3.279, "c": 4.69}, "sites": [["Sc", "2e", 0.25, 0, 0.2569], ["Ru", "2f", 0.25, 0.5, 0.7229], ["H", "2b", 0, 0.5, 0]], "relaxed_in": "r²SCAN", "starting_structure": "a calculated one, made by putting other elements into a structure from the Materials Project or the Crystallography Open Database and relaxing it with the learned potential PET-OMat"}, "values": {"mean_charges_e": {"Sc": 1.6, "Ru": -1.14, "H": -0.46}, "mean_basin_volumes_Å3": {"Sc": 10.0, "Ru": 21.2, "H": 4.5}}, "ground_state": {"method": "r²SCAN", "program": "our DFT code", "energy_above_hull_meV_per_atom": 0, "magnetic_order": "none"}, "run_times": {"this_property": ["Our DFT code, r²SCAN single point with Bader charges (6 atoms, 1,232 k-points): 7 s on 4 vCPUs (AMD EPYC)."]}}